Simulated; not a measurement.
{"material": "amorphous SiO₂/largely crystalline HfO₂ with an oxide layer of 50% Mo and 50% Ta", "family": "dipole layers between amorphous silica and largely crystalline hafnia", "design": {"dopant": "Mo", "codopant": "Ta", "share": 50}, "added_cations_1e14_per_cm2": {"Mo": 3.63, "Ta": 3.63}, "method": "Learned potentials made this structure. NEP89 quenched the two films, and PET-MAD relaxed them, and then, with every mass set to 25 u, melted the middle of the stack at 5000 K, held it at 3200 K for 4.5 ps, cooled it to 1400 K in 9 ps and then to 100 K, and relaxed it. r²SCAN at 500 eV (PAW, Γ point, dipole correction) then relaxed it for up to 12 steps, towards 0.12 eV/Å. Atoms tagged 0 stayed where the potentials put them, and those tagged 2 moved as one body. The undoped stacks' and crystalline oxides' values were calculated beforehand in the DFT code, with the same PAW files. A threshold shift is the vacuum step of a blank, which is the same stack with a layer of HfO₂, less this stack's.", "check_against_measurements": "This method missed its check: for six elements, differences between mean shifts were 0.32 V off, where 0.25 was allowed and predicting no change gives 0.44. That supports a large change's direction, and not its size. The other quantities are unchecked. No measured shift was compared for Mo.", "limits": "There is no silicon channel, gate metal or fixed charge, and the layer was put at the interface by hand. The potentials have no explicit long-range electrostatics. PET-MAD's energies favour large dipoles more than r²SCAN's do, so it probably exaggerates differences between layers. The slab's free faces can set its gap. The melt's height is fixed by an assumed volume for each oxide, which the added thickness mostly repeats.", "note": "This is one small glass. Its step scatters from glass to glass by 0.6 to 1.2 V, depending on the layer, so only the mean of many is a prediction. A state's shares are as the DFT code divides it among the atoms, and another division would give other shares.", "zero_of_the_shifts": "The blank only adds HfO₂ to HfO₂, which should shift nothing, yet its vacuum step lies 0.26 ± 0.05 V from that of the stack with no layer, for an unknown cause. So the zero of these shifts is unsure by about that much, and those from the blank were mostly more negative than the measured ones.", "threshold_shift_of_all_cells_V": {"mean": -0.344, "standard_error": 0.074, "cells": 125, "mean_from_the_stack_with_no_layer": -0.078}, "r2SCAN": {"vacuum_step_hafnia_less_silica_eV": -0.848, "slab_gap_eV": 2.489, "highest_filled_state_shares": {"O": 0.95, "Si": 0.0, "Hf": 0.05, "Ta": 0.0, "Mo": 0.0}, "lowest_empty_state_shares": {"O": 0.39, "Si": 0.01, "Hf": 0.0, "Ta": 0.02, "Mo": 0.57}, "threshold_shift_V": -1.006, "largest_force_left_eV_per_angstrom": 0.091, "dopants": {"Mo": {"effective_coordination_number": 3.76, "oxygen_bond_angstrom": 1.781, "share_of_its_oxygens_on_Si": 0.13, "share_of_its_oxygens_on_Hf": 0.27}, "Ta": {"effective_coordination_number": 5.28, "oxygen_bond_angstrom": 1.963, "share_of_its_oxygens_on_Si": 0.11, "share_of_its_oxygens_on_Hf": 0.47}}, "Si_O_Si_bridges": 46, "oxygens_on_one_Si": 4, "O_O_bonds": 0}, "structure_from_the_learned_potentials": {"cell_angstrom": [10.5, 10.5, 30.0], "elements": "O O O O O O O O O O Si O O Si O Si O Si Si Si O O Si O Si Si O O O O O O O O O Si Si Si Si O O O O Si Si Si Si O O O O O O Si O Si Si Si O Si Si O O O Si O O O O O O O Hf O O Hf O O O Hf Hf O Hf O Hf Hf Hf Hf O Hf O O Hf O O O Hf Hf Hf O O O O O O O O O O O O Hf Hf O Hf Hf O O O Hf O O Hf O O O O O Hf O O O O O O Hf O O Hf O O O O Hf Ta O O O O O Mo O O Mo O O O O Ta O O Mo O O Mo O Ta O O O O Ta O O", "tags": "000000101001100110010111001110000001011111110011010100101011101010111111111211222211112211212122112222211112221211221211111121212122122122112222111111111111111111111111111111", "positions_angstrom": [[5.554, 1.892, 6.075], [6.562, 4.452, 5.567], [10.26, 9.547, 7.513], [0.335, 1.472, 8.631], [4.855, 10.169, 7.44], [3.696, 0.195, 5.099], [9.606, 4.746, 11.567], [0.95, 10.071, 5.186], [1.502, 8.738, 12.247], [6.982, 8.707, 7.541], [5.445, 3.518, 6.369], [3.88, 7.457, 13.775], [4.77, 1.02, 11.24], [2.313, 3.588, 6.003], [0.058, 5.784, 7.778], [3.644, 6.998, 9.507], [2.263, 5.307, 12.283], [0.138, 5.9, 6.164], [1.889, 1.726, 8.235], [4.58, 7.781, 12.324], [4.656, 7.613, 8.345], [2.142, 7.036, 8.875], [0.751, 7.965, 13.466], [8.04, 3.832, 9.525], [2.177, 0.62, 5.559], [10.296, 10.442, 8.841], [7.093, 4.338, 11.888], [2.138, 0.721, 11.722], [8.822, 2.23, 11.428], [8.821, 9.131, 5.482], [3.919, 3.954, 5.912], [5.776, 3.847, 7.959], [0.394, 7.495, 5.814], [2.238, 0.575, 7.168], [6.264, 9.827, 5.299], [5.785, 10.249, 11.254], [7.304, 8.705, 5.927], [3.282, 1.576, 10.95], [0.847, 6.081, 9.153], [10.034, 7.126, 12.831], [8.878, 0.155, 9.607], [6.259, 5.722, 9.832], [3.744, 7.824, 10.914], [2.663, 4.605, 10.845], [7.601, 5.665, 6.009], [6.919, 4.729, 8.763], [8.738, 0.637, 11.168], [5.286, 9.222, 12.4], [7.612, 5.646, 7.632], [3.783, 5.44, 10.019], [9.173, 5.46, 5.563], [10.024, 0.024, 11.958], [2.057, 3.175, 7.55], [10.387, 9.056, 5.97], [0.865, 9.762, 9.876], [5.102, 0.3, 5.955], [6.701, 5.838, 11.384], [5.566, 8.991, 8.305], [1.352, 4.698, 9.884], [1.018, 10.069, 11.464], [8.409, 3.732, 11.121], [7.103, 7.134, 5.472], [5.576, 6.524, 12.247], [1.957, 2.213, 5.137], [9.541, 6.378, 11.504], [1.336, 4.87, 5.653], [5.816, 9.523, 9.805], [7.994, 6.808, 11.376], [3.182, 3.153, 11.3], [10.361, 6.841, 10.189], [2.978, 1.507, 9.378], [7.283, 0.175, 11.672], [4.844, 3.022, 19.374], [7.014, 0.565, 16.366], [8.329, 6.911, 21.219], [1.265, 7.179, 23.369], [8.129, 9.669, 20.932], [9.963, 4.015, 19.294], [8.265, 5.813, 24.844], [10.015, 4.514, 24.473], [4.768, 1.93, 23.372], [4.768, 5.81, 24.841], [9.951, 5.511, 20.709], [8.192, 1.657, 21.242], [1.117, 2.868, 19.535], [8.073, 8.166, 19.518], [6.513, 9.762, 24.471], [6.518, 4.517, 24.472], [0.296, 9.268, 14.364], [6.468, 0.353, 20.759], [6.514, 8.29, 23.079], [1.261, 4.361, 20.956], [1.264, 1.928, 23.373], [1.135, 6.904, 21.103], [1.264, 8.619, 24.894], [8.263, 0.561, 24.848], [4.806, 8.11, 19.681], [10.014, 0.059, 20.789], [10.013, 9.764, 24.472], [3.016, 3.039, 23.087], [10.015, 3.04, 23.085], [8.262, 8.619, 24.891], [4.769, 3.37, 24.898], [1.953, 4.217, 15.106], [9.988, 8.809, 19.567], [4.778, 6.868, 21.322], [8.273, 4.368, 21.084], [4.762, 0.56, 24.843], [10.015, 8.29, 23.082], [3.015, 8.291, 23.081], [4.772, 9.638, 21.078], [8.265, 7.178, 23.366], [2.971, 5.496, 20.753], [5.121, 2.923, 17.27], [4.764, 7.178, 23.367], [3.016, 4.514, 24.474], [1.398, 1.645, 21.217], [1.266, 5.809, 24.842], [7.928, 8.443, 17.417], [6.505, 5.476, 20.82], [1.124, 6.291, 18.292], [2.994, 4.272, 18.953], [1.433, 8.162, 19.418], [8.048, 6.218, 16.019], [8.266, 3.371, 24.898], [9.056, 6.389, 18.794], [10.012, 5.761, 22.886], [1.398, 9.621, 20.919], [8.265, 1.927, 23.373], [4.68, 4.382, 20.914], [1.264, 3.368, 24.901], [3.008, 0.512, 22.887], [6.431, 6.901, 19.426], [3.015, 5.763, 22.887], [10.011, 0.512, 22.888], [3.056, 0.31, 20.815], [4.765, 8.618, 24.895], [6.512, 0.512, 22.887], [8.255, 2.907, 19.584], [4.686, 1.72, 21.107], [1.262, 0.559, 24.846], [6.517, 5.762, 22.884], [6.518, 3.041, 23.084], [3.014, 9.765, 24.472], [1.801, 4.922, 17.168], [1.29, 3.201, 17.506], [1.746, 0.748, 16.064], [2.812, 8.982, 16.129], [9.565, 0.321, 16.319], [3.193, 9.457, 19.099], [9.404, 6.533, 16.955], [10.017, 1.466, 19.379], [3.161, 6.992, 19.428], [6.697, 2.393, 16.534], [1.55, 6.927, 14.378], [4.929, 7.955, 17.51], [6.542, 4.119, 19.297], [6.492, 1.647, 19.232], [4.084, 7.756, 15.784], [1.149, 9.674, 17.881], [2.925, 1.509, 18.992], [2.781, 5.382, 14.082], [8.099, 2.999, 17.425], [5.765, 8.648, 15.321], [0.417, 9.892, 16.1], [4.664, 0.109, 17.128], [2.894, 0.186, 17.519], [3.304, 6.017, 16.186], [10.309, 8.033, 16.493], [6.762, 3.014, 14.977], [4.346, 4.775, 13.992], [6.371, 9.378, 16.968], [10.475, 5.207, 16.369], [6.368, 9.484, 19.069]]}, "structure_after_r2SCAN": {"cell_angstrom": [10.5, 10.5, 30.0], "elements": "O O O O O O O O O O Si O O Si O Si O Si Si Si O O Si O Si Si O O O O O O O O O Si Si Si Si O O O O Si Si Si Si O O O O O O Si O Si Si Si O Si Si O O O Si O O O O O O O Hf O O Hf O O O Hf Hf O Hf O Hf Hf Hf Hf O Hf O O Hf O O O Hf Hf Hf O O O O O O O O O O O O Hf Hf O Hf Hf O O O Hf O O Hf O O O O O Hf O O O O O O Hf O O Hf O O O O Hf Ta O O O O O Mo O O Mo O O O O Ta O O Mo O O Mo O Ta O O O O Ta O O", "tags": "000000101001100110010111001110000001011111110011010100101011101010111111111211222211112211212122112222211112221211221211111121212122122122112222111111111111111111111111111111", "positions_angstrom": [[5.554, 1.892, 6.075], [6.562, 4.452, 5.567], [10.26, 9.547, 7.513], [0.335, 1.472, 8.631], [4.855, 10.169, 7.44], [3.696, 0.195, 5.099], [9.596, 4.707, 11.556], [0.95, 10.071, 5.186], [1.434, 8.843, 12.323], [6.982, 8.707, 7.541], [5.445, 3.518, 6.369], [3.715, 7.389, 13.703], [4.722, 1.0, 11.266], [2.313, 3.588, 6.003], [0.058, 5.784, 7.778], [3.63, 6.998, 9.492], [2.233, 5.42, 12.248], [0.138, 5.9, 6.164], [1.889, 1.726, 8.235], [4.52, 7.742, 12.324], [4.656, 7.613, 8.345], [2.125, 7.038, 8.866], [0.591, 8.113, 13.503], [8.031, 3.821, 9.512], [2.177, 0.62, 5.559], [10.296, 10.442, 8.841], [7.075, 4.327, 11.882], [2.081, 0.793, 11.724], [8.752, 2.212, 11.404], [8.821, 9.131, 5.482], [3.919, 3.954, 5.912], [5.776, 3.847, 7.959], [0.394, 7.495, 5.814], [2.238, 0.575, 7.168], [6.264, 9.827, 5.299], [5.735, 10.224, 11.266], [7.304, 8.705, 5.927], [3.258, 1.613, 10.967], [0.836, 6.081, 9.156], [10.123, 7.011, 12.861], [8.857, 0.146, 9.576], [6.288, 5.74, 9.841], [3.7, 7.813, 10.905], [2.654, 4.639, 10.849], [7.601, 5.665, 6.009], [6.919, 4.729, 8.763], [8.679, 0.628, 11.131], [5.246, 9.175, 12.398], [7.612, 5.646, 7.632], [3.785, 5.44, 10.002], [9.173, 5.46, 5.563], [9.976, 0.057, 11.918], [2.057, 3.175, 7.55], [10.387, 9.056, 5.97], [0.861, 9.767, 9.883], [5.102, 0.3, 5.955], [6.694, 5.837, 11.407], [5.566, 8.991, 8.305], [1.349, 4.699, 9.882], [0.979, 10.131, 11.462], [8.382, 3.72, 11.109], [7.103, 7.134, 5.472], [5.531, 6.49, 12.255], [1.957, 2.213, 5.137], [9.548, 6.335, 11.525], [1.336, 4.87, 5.653], [5.784, 9.521, 9.808], [8.001, 6.794, 11.459], [3.164, 3.191, 11.334], [10.339, 6.824, 10.199], [2.969, 1.538, 9.392], [7.241, 0.144, 11.657], [4.016, 3.488, 19.256], [6.235, 0.983, 16.374], [7.464, 7.353, 21.116], [0.391, 7.619, 23.27], [7.251, 10.103, 20.834], [9.098, 4.474, 19.175], [7.391, 6.253, 24.746], [9.141, 4.954, 24.375], [3.893, 2.37, 23.273], [3.893, 6.25, 24.742], [9.102, 5.948, 20.63], [7.347, 2.083, 21.147], [0.212, 3.283, 19.394], [7.246, 8.614, 19.396], [5.639, 10.202, 24.372], [5.644, 4.957, 24.373], [-0.163, 9.361, 14.228], [5.599, 0.792, 20.659], [5.64, 8.73, 22.98], [0.452, 4.795, 20.78], [0.39, 2.368, 23.274], [0.228, 7.349, 20.974], [0.39, 9.059, 24.795], [7.389, 1.001, 24.75], [3.946, 8.558, 19.576], [9.134, 0.527, 20.7], [9.139, 10.204, 24.373], [2.142, 3.479, 22.989], [9.141, 3.48, 22.987], [7.388, 9.059, 24.792], [3.894, 3.81, 24.8], [1.547, 4.542, 15.035], [9.127, 9.361, 19.453], [3.931, 7.307, 21.215], [7.415, 4.808, 21.002], [3.888, 1.0, 24.745], [9.141, 8.73, 22.983], [2.141, 8.731, 22.983], [3.888, 10.083, 20.973], [7.39, 7.618, 23.268], [2.144, 5.94, 20.657], [4.354, 3.391, 17.142], [3.89, 7.618, 23.268], [2.142, 4.954, 24.375], [0.502, 2.08, 21.107], [0.392, 6.249, 24.744], [7.052, 8.893, 17.32], [5.658, 5.937, 20.727], [0.422, 6.714, 18.012], [2.303, 4.797, 18.781], [0.543, 8.64, 19.306], [7.428, 6.417, 16.187], [7.392, 3.811, 24.8], [8.459, 6.922, 18.783], [9.138, 6.201, 22.788], [0.543, 10.06, 20.809], [7.391, 2.367, 23.275], [3.834, 4.816, 20.831], [0.39, 3.808, 24.803], [2.133, 0.952, 22.789], [5.595, 7.36, 19.331], [2.141, 6.203, 22.789], [9.137, 0.952, 22.79], [2.188, 0.767, 20.706], [3.89, 9.058, 24.796], [5.638, 0.952, 22.789], [7.393, 3.365, 19.51], [3.824, 2.164, 20.996], [0.388, 0.999, 24.747], [5.643, 6.202, 22.785], [5.644, 3.481, 22.986], [2.139, 10.205, 24.373], [1.246, 5.296, 17.03], [0.569, 3.624, 17.411], [0.935, 1.118, 15.858], [2.015, 9.375, 16.108], [8.769, 0.566, 15.741], [2.308, 9.914, 18.97], [8.896, 6.777, 16.92], [9.139, 1.921, 19.266], [2.268, 7.484, 19.399], [5.948, 2.812, 16.48], [1.505, 7.329, 14.567], [4.076, 8.379, 17.426], [5.698, 4.59, 19.205], [5.655, 2.102, 19.137], [3.264, 8.108, 15.68], [0.239, 10.14, 17.714], [2.058, 1.965, 18.891], [2.649, 5.517, 14.073], [7.327, 3.455, 17.376], [4.833, 9.143, 15.237], [-0.316, 10.206, 15.876], [3.811, 0.596, 17.046], [2.047, 0.634, 17.393], [2.94, 6.221, 16.198], [9.471, 8.39, 16.38], [6.138, 3.339, 14.904], [4.079, 4.679, 14.136], [5.511, 9.808, 16.898], [9.955, 5.58, 16.08], [5.494, 9.941, 18.982]]}, "run_times": ["melt and quench of 2 cells with the learned potential PET-MAD, 64 runs (174 atoms): 3,138 to 5,772 s each on 4 vCPUs (AMD EPYC, Intel Xeon).", "r²SCAN relaxation, 128 runs (174 atoms): 139 to 947 s each on 16 vCPUs (AMD EPYC, Intel Xeon).", "HSE06 single point, 4 runs (174 atoms): 534 to 1,585 s each on 16 vCPUs (AMD EPYC, Intel Xeon)."]}